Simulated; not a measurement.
{"formula": "TiNiSn", "space_group": "F-43m", "property": "relaxed structure and ground state", "method": {"name": "revPBE+D3", "program": "dft", "in_general": "The crystal is relaxed with density functional theory in a plane-wave PAW code, using revPBE+D3, with spin. That is revPBE, a GGA functional, with the D3(BJ) correction for dispersion forces. DFT starts from a learned potential's guess (PET-MAD or PET-OMat) where that lies near the starting structure, and from the starting structure too where the guess goes far. A few collinear magnetic orders are tried wherever a moment survives, and the relaxation keeps the starting symmetry unless such an order lowers it. All this is at 0 K, for perfectly ordered crystals, without zero-point energy, spin–orbit coupling or a Hubbard U."}, "structure": {"cell": {"a": 5.851}, "sites": [["Ti", "4a", 0, 0, 0], ["Ni", "4c", 0.25, 0.25, 0.25], ["Sn", "4b", 0.5, 0.5, 0.5]], "relaxed_in": "revPBE+D3", "starting_structure": "a calculated one from the Materials Project", "before_relaxation": {"space_group": "F-43m", "cell": {"a": 5.907}, "sites": [["Ti", "4a", 0, 0, 0], ["Ni", "4c", 0.25, 0.25, 0.25], ["Sn", "4b", 0.5, 0.5, 0.5]]}}, "values": {"volume_Å3_per_atom": 16.69, "density_g_per_cm3": 7.47, "formation_energy_eV_per_atom": -0.53, "band_gap_eV": 0.48, "least_direct_gap_eV": 1.24, "magnetic_order": "none"}, "notes_on_the_results": {"notes": ["Relaxed TiNiSn: space group F-43m, 3 atoms in the primitive cell, 16.69 Å³ per atom, 7.47 g/cm³", "Neighbours: Ti has 4 Ni at 2.53 Å and 6 Sn at 2.93 Å. Ni has 4 Ti at 2.53 Å and 4 Sn at 2.53 Å. Sn has 4 Ni at 2.53 Å and 6 Ti at 2.93 Å.", "Formation energy: −0.530 eV per atom, from ω-Ti (space group P6/mmm; revPBE+D3 puts this form 19 meV per atom lower than hcp Ti), ferromagnetic fcc Ni (space group Fm-3m) and white Sn (space group I4_1/amd; revPBE+D3 puts this form 96 meV per atom lower than grey Sn).", "Magnetism: no moments survive from a start with parallel spins.", "Band gap (revPBE+D3): 0.48 eV, indirect, from Γ to X. The least direct gap is 1.24 eV, at X."]}, "run_times": {"this_calculation": ["revPBE+D3 single point, 3 runs (3 atoms): from 1 s (1,024 k-points) to 2 s (6×6×6 k-mesh, spin-polarised) on 4 vCPUs (AMD EPYC), summing to 4 s.", "revPBE+D3 relaxation (3 atoms, 7×7×7 k-mesh, 5 steps): 3 s on 4 vCPUs (AMD EPYC).", "revPBE+D3 single point with band energies, 3 runs (3 atoms, 432 k-points): from 2 s (bands at 19 k-points) to 3 s (bands at 97 k-points) on 4 vCPUs (AMD EPYC), summing to 7 s.", "s-dftd3, D3 dispersion energies at several volumes (3 atoms): 1 s on 4 vCPUs (AMD EPYC).", "Together these used 60 vCPU-seconds."]}}